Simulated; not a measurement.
{"formula": "CdZnS2", "space_group": "Pmc2_1", "property": "surface energy and band edges", "of": {"face": "(0 1 0)", "termination": "S, with Zn at 0.11 Å beneath it as cut"}, "method": {"name": "r²SCAN on a slab, with HSE06 for the band edges that are marked so", "program": "dft", "known_error": "In our tests on ten faces, ionisation energies were on average 0.4 eV off in HSE06 and 0.8 in r²SCAN, and up to 1.1 and 1.7 too low (MgO), and seven faces' affinities 0.3 and 0.4 eV off on average, and up to 0.9 and 1.2; the surface energy is untested."}, "notes": ["The band edges are the crystal's own, and leave out the face's states in the gap.", "The cut breaks 7.8 Zn–S (2.33 Å) bonds per nm², for the two new faces together.", "The slab is bare and stoichiometric. A learned potential (PET-OMat) chose its cut and starting positions, from which r²SCAN relaxed it, with its middle held. A reconstruction may have been missed.", "The remaining notes are on the crystal's structure and ground state.", "The gap in r²SCAN is typically 20 to 30% too narrow, by our tests."], "structure": {"cell": {"a": 3.951, "b": 6.937, "c": 6.516}, "sites": [["Cd", "2a", 0, 0.1718, 0], ["Zn", "2b", 0.5, 0.338, 0.4961], ["S", "2a", 0, 0.1803, 0.3903], ["S", "2b", 0.5, 0.3533, 0.8548]], "relaxed_in": "r²SCAN", "starting_structure": "a calculated one from the Alexandria database", "slab": {"atoms": 24, "thickness_A": 20.8, "surface_cell": {"a": 3.95, "b": 6.52, "gamma": 90.0}}}, "values": {"surface_energy_J_per_m2": 0.46, "ionisation_energy_eV": 6.44, "electron_affinity_eV": 4.43, "ionisation_energy_hse06_eV": 6.85, "electron_affinity_hse06_eV": 4.23, "gap_at_face_eV": 1.79, "filled_surface_states_above_valence_top_eV": 0.22, "tensile_surface_stress_averaged_over_directions_N_per_m": 0.1, "outer_atoms_move_out_from_slab_middle_A": {"S": 0.14}}, "ground_state": {"method": "r²SCAN", "program": "dft", "energy_above_hull_meV_per_atom": 13, "magnetic_order": "none"}, "notes_on_the_results": {"notes": ["Another cut of this face gives 0.47 J/m²."]}, "run_times": {"this_property": ["The learned potential PET-OMat, first guess at the structure, which DFT may not use (8 atoms): 10 s on 4 vCPUs (AMD EPYC).", "The learned potential PET-OMat, screening and relaxations of candidate slabs, 3 runs (at most 128 atoms): from 25 s (1 face) to 2.6 min (13 faces) on 16 vCPUs, summing to 3.8 min.", "r²SCAN relaxation in a fixed cell, 2 runs (16 atoms, 15 k-points, cell with vacuum): 29 s (3 steps) and 33 s (4 steps) on 4 vCPUs (AMD EPYC).", "r²SCAN relaxation in a fixed cell, 6 runs (cell with vacuum): from 14 s (24 atoms, 9 k-points, 4 steps) to 71 s (40 atoms, 9 k-points, 5 steps) on 16 vCPUs, summing to 2.9 min.", "r²SCAN single point, 13 runs: from 11 s (8 atoms, 96 k-points) to 50 s (24 atoms, 24 k-points, cell with vacuum) on 4 vCPUs (AMD EPYC), summing to 5.7 min.", "r²SCAN single point, 3 runs (40 atoms, 12 k-points, cell with vacuum): 22 to 30 s each on 16 vCPUs (AMD EPYC), summing to 75 s.", "r²SCAN single point with band energies, 4 runs (cell with vacuum): from 33 s (24 atoms, 24 k-points, bands at 26 k-points) to 46 s (40 atoms, 12 k-points, bands at 16 k-points) on 16 vCPUs (AMD EPYC), summing to 2.6 min.", "r²SCAN single point with band energies, 2 runs (8 atoms, 54 k-points, bands at 1 k-point): 8 to 12 s each on 4 vCPUs (AMD EPYC).", "HSE06 single point (8 atoms, 54 k-points): 13 s on 16 vCPUs (AMD EPYC).", "HSE06 single point, 4 runs (cell with vacuum): from 2.1 min (16 atoms, 8 k-points) to 4.7 min (24 atoms, 4 k-points) on 16 vCPUs (AMD EPYC), summing to 12 min.", "Together these used 6.6 vCPU-hours.", "These runs were for 4 cuts of its faces together."]}}